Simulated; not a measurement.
{"formula": "Ta14NbRh", "space_group": "Cmmm", "property": "orbital make-up of the electronic states", "method": {"name": "r²SCAN, with Löwdin's projections of the states", "program": "our DFT code", "known_error": "In our tests on 61 crystals, our DFT code and VASP agreed within 0.05 eV on a centre and 1 point on a share nine times in ten, but another choice of orbitals often changes a share by 10 to 60% of itself, and typically moves a centre by 0.1 eV, or by 0.3 for an early metal's d and 0.7 for a metal's p."}, "notes": ["Our DFT code projects the states on free atoms' orbitals, made orthogonal by Löwdin's method, and our own script averages over energy, so counts and shares are approximate.", "A shell's centre is the mean energy of the middle 80% of its filled states, over all its element's atoms, and its marks are the means around their 10% and 90% points. Its count includes its share of the bonds, so a formally empty shell has one too.", "Energies are from the Fermi level, and states are counted down to −12 eV, or −17 for Ta 5d and Nb 4d. A shell may have gaps between its marks, so its centre is a mean and needn't be a level. Weight in a distant band can pull a mark far out, and the centre too.", "Densities of states are of both spins, and are converged to about 5%, except beside narrow peaks and in dips. Those at the Fermi level are averaged over about 0.1 eV, so beside a steep edge they take in its tail.", "The rest of the states lies in shells that aren't named, such as most elements' outer s, or in no orbital, as between the atoms. Most metals' empty p shells aren't projected on, so their neighbours' counts and shares take in part of that weight.", "These states are calculated without spin–orbit coupling, which would split Ta 5d."], "values": {"filled_shells": {"Ta 5d": {"electrons_per_atom": 4.0, "centre_eV": -1.83, "lower_mark_eV": -4.0, "upper_mark_eV": -0.4}, "Nb 4d": {"electrons_per_atom": 4.4, "centre_eV": -1.75, "lower_mark_eV": -4.0, "upper_mark_eV": -0.3}, "Rh 4d": {"electrons_per_atom": 8.1, "centre_eV": -3.29, "lower_mark_eV": -4.4, "upper_mark_eV": -1.6}}, "states_at_the_fermi_level_per_eV_per_atom": 1.01, "mean_states_per_eV_per_atom_in_ranges_from_the_fermi_level": {"−1.5 to 0 eV": 1.35, "−0.3 to 0 eV": 1.24, "0 to 0.3 eV": 0.89, "0 to 1.5 eV": 0.65}, "shares_at_the_fermi_level_percent": {"Ta 5d": 77, "Nb 4d": 6, "Rh 4d": 2, "the rest": 15}, "states_at_the_fermi_level_per_eV_per_atom_of_its_element": {"Ta 5d": 0.89, "Nb 4d": 0.97, "Rh 4d": 0.37}}, "structure": {"cell": {"a": 6.558, "b": 9.314, "c": 9.266}, "sites": [["Ta", "2a", 0, 0, 0], ["Ta", "2b", 0.5, 0, 0], ["Ta", "4e", 0.25, 0.25, 0], ["Ta", "4f", 0.25, 0.25, 0.5], ["Ta", "8n", 0, 0.2511, 0.2485], ["Ta", "8o", 0.2501, 0, 0.2556], ["Nb", "2c", 0.5, 0, 0.5], ["Rh", "2d", 0, 0, 0.5]], "relaxed_in": "r²SCAN", "starting_structure": "a calculated one from the Alexandria database"}, "ground_state": {"method": "r²SCAN", "program": "our DFT code", "energy_above_hull_meV_per_atom": 15, "magnetic_order": "none"}, "notes_on_the_results": {"notes": ["Within 1.5 eV of the Fermi level the density of states, per eV and atom and averaged over about 0.1 eV, is highest (1.63) at the lower end of that range. Within 1.5 eV of the Fermi level it is lowest (0.46) at +1.40 eV."]}, "run_times": {"this_property": ["Our DFT code, r²SCAN single point with density of states (16 atoms, 196 k-points, 1,008-point k-mesh for the density of states): 44 s on 16 vCPUs (AMD EPYC)."]}}